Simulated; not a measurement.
{"formula": "TiTaNb3", "space_group": "C2/m", "property": "plasma frequency and Fermi velocity", "method": {"name": "r²SCAN", "program": "The DFT code and BoltzTraP2 26.3.1", "known_error": "In our tests on 28 metals, its plasma frequencies missed the measured ones by 13% in the median and were mostly too high, most of all in the magnets Fe and FeSn, at 1.7 and 2.6 times the measured."}, "notes": ["The sums over the Fermi surface are at 300 K, without spin–orbit coupling. The plasma frequency is Drude's, unscreened. All electrons are taken to have one mean free path λ, which isn't calculated. Correlations that make electrons heavier are left out."], "caution": "Some of these results are doubtful; see the notes after them.", "structure": {"cell": {"a": 13.954, "b": 4.613, "c": 5.768, "beta": 106.13}, "sites": [["Ti", "4i", 0.1018, 0, 0.1567], ["Ta", "4i", 0.3045, 0, 0.46], ["Nb", "4i", 0.0988, 0, 0.6509], ["Nb", "4i", 0.2953, 0, 0.9474], ["Nb", "4i", 0.493, 0, 0.2414]], "relaxed_in": "r²SCAN", "starting_structure": "a calculated one from the Alexandria database"}, "values": {"plasma_frequency_eV": 5.03, "rms_fermi_velocity_1e5_m_per_s": 3.51, "resistivity_times_mean_free_path_1e-16_ohm_m2": 7.54, "lowest_plasma_frequency_eV": 4.4, "highest_plasma_frequency_eV": 5.76, "resistivity_times_mean_free_path_along_best_axis_1e-16_ohm_m2": 6.11, "resistivity_times_mean_free_path_along_worst_axis_1e-16_ohm_m2": 9.38}, "ground_state": {"method": "r²SCAN", "program": "dft", "energy_above_hull_meV_per_atom": 19, "magnetic_order": "none"}, "notes_on_the_results": {"notes": ["The plasma frequency is 5.76 eV at 19° from [101], 4.84 at 27° from [10−1] and 4.40 along b, with a root mean square of 5.03. On their own k-mesh, these sums have 1.40 states per eV and atom at the Fermi level.", "The resistivity times λ is 6.11 × 10⁻¹⁶ Ω m² at 23° from [101], 7.81 at 23° from [10−1] and 9.38 along b, with a harmonic mean of 7.54.", "A check of the slopes at some points suggests that the interpolation makes the plasma frequency about 3% too low."]}, "run_times": {"this_property": ["r²SCAN single point with band energies, 28 runs (10 atoms, 280 k-points): from 12 s (bands at 119 k-points) to 39 s (bands at 1,283 k-points) on 16 vCPUs (AMD EPYC), summing to 12 min.", "BoltzTraP2, band interpolation and Boltzmann transport, 4 runs (10 atoms, 11 bands): from 3 s (119 irreducible k-points) to 37 s (2,684 irreducible k-points) on 4 vCPUs (AMD EPYC), summing to 53 s.", "BoltzTraP2, band interpolation and Boltzmann transport, 2 runs (10 atoms, 11 bands): 2.9 min (7,352 irreducible k-points) and 8.3 min (15,394 irreducible k-points) on 32 vCPUs (AMD EPYC).", "Together these used 9.2 vCPU-hours."]}}